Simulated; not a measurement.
{"formula": "Ta2V3B6", "space_group": "Cmmm", "property": "Bader charges", "method": {"name": "r²SCAN, with Bader's analysis of the density", "program": "our DFT code", "known_error": "In our tests on over 100 crystals, our DFT code's and VASP's mean charges of an element differed by 0.01 e in the median, and by about 0.3 e at most, in perchlorates, where our DFT code's match a calculation with all the electrons."}, "notes": ["Sites are numbered by element in the order of the structure's list, and are given only where an element's atoms differ by 0.05 e or more.", "A Bader charge is not an oxidation state: in a salt it's usually smaller, and in an alloy it also counts how the atoms share the space.", "Our own script averages the atoms' charges, and gives any maximum of the density on a bond between two like atoms of a non-metal or metalloid to those atoms.", "Electrons between the atoms, as in an electride, count as an atom's unless the density has a maximum there.", "The values leave out spin–orbit coupling."], "structure": {"cell": {"a": 3.037, "b": 21.875, "c": 3.155}, "sites": [["Ta", "4i", 0, 0.3825, 0], ["V", "2a", 0, 0, 0], ["V", "4j", 0, 0.1969, 0.5], ["B", "4i", 0, 0.2729, 0], ["B", "4j", 0, 0.0816, 0.5], ["B", "4j", 0, 0.4609, 0.5]], "relaxed_in": "r²SCAN", "starting_structure": "a calculated one from the Open Quantum Materials Database"}, "values": {"mean_charges_e": {"Ta": 1.15, "V": 1.14, "B": -0.95}, "charges_of_unlike_sites_e": {"V1": 1.31, "V2": 1.05, "B1": -1.07, "B2": -1.05, "B3": -0.74}, "mean_basin_volumes_Å3": {"Ta": 12.6, "V": 8.9, "B": 8.8}}, "ground_state": {"method": "r²SCAN", "program": "our DFT code", "energy_above_hull_meV_per_atom": 51, "magnetic_order": "none"}, "run_times": {"this_property": ["Our DFT code, r²SCAN single point with Bader charges (11 atoms, 960 k-points): 45 s on 4 vCPUs (AMD EPYC)."]}}